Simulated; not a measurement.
{"formula": "K2FeTeO6", "space_group": "R-3m", "property": "band gap", "method": {"name": "HSE06, without phonons or spin–orbit coupling", "program": "dft", "known_error": "In our tests on 44 magnetic insulators of 3d metals, HSE06 missed the measured gap, mostly an edge of absorption, by 0.7 eV on average, and was usually too wide."}, "notes": ["Whether the gap is direct is judged in the zone of the magnetic cell, which is twice as large as the crystal's primitive cell and folds its bands.", "HSE06 can hold up moments and open a false gap in a compound that is really a metal, as many with one d electron or a mixed valence are.", "HSE06 with spin–orbit coupling isn't set up here for magnets.", "Spin–orbit coupling, which is left out, may change this gap.", "The remaining notes are on the crystal's structure and ground state.", "r²SCAN+U can choose the wrong magnetic order, or give one to a crystal that really has none."], "caution": "The crystal's structure or ground state is in some doubt; see the notes after the results.", "values": {"band_gap_eV": 0.09, "gap_type": "indirect", "least_direct_gap_eV": 0.12, "band_gap_with_spin_orbit_eV": null, "sizes_of_the_largest_moments_within_atomic_spheres_μB": {"Fe": 3.76, "O": 0.19}}, "structure": {"cell": {"a": 5.712, "c": 28.397}, "sites": [["K", "6c", 0, 0, 0.1262], ["K", "6c", 0, 0, 0.2802], ["Fe", "6c", 0, 0, 0.4017], ["Te", "3a", 0, 0, 0], ["Te", "3b", 0, 0, 0.5], ["O", "18h", 0.1481, 0.8519, 0.4567], ["O", "18h", 0.1595, 0.8405, 0.0392]], "relaxed_in": "r²SCAN+U (U = 2.5 eV on Fe)", "starting_structure": "a calculated one from the Open Quantum Materials Database"}, "ground_state": {"method": "r²SCAN+U", "program": "dft", "energy_above_hull_meV_per_atom": 93, "band_gap_eV": 0.0, "band_gap_with_spin_orbit_eV": 0.0, "magnetic_order": "antiferromagnetic"}, "notes_on_the_results": {"notes": ["The remaining notes are on the crystal's structure and ground state.", "The crystal comes out as a metal with its U, which suits insulators: a U favours moments, and an order of charges or orbitals that would open a gap can be missed."]}, "run_times": {"this_property": ["HSE06 single point with band energies, 3 runs (40 atoms, 25 k-points, spin-polarised): from 2.4 min to 2.7 min (both of those: bands at 6 k-points) on 32 vCPUs (Intel Xeon), summing to 7.5 min.", "PBEsol+U single point, 2 runs (40 atoms, 16 k-points, spin-polarised): 28 to 31 s each on 4 vCPUs (Intel Xeon).", "PBEsol+U search for the lowest filling of the orbitals (40 atoms, 16 k-points, spin-polarised, light settings): 67 s on 4 vCPUs (Intel Xeon).", "Together these used 4.1 vCPU-hours."]}}